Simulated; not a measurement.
{"formula": "CeTe3", "space_group": "Cmcm", "property": "a calculation that gave no result", "of": "relaxed structure and ground state", "method": {"name": "B3LYP", "program": "dft", "in_general": "The crystal is relaxed with density functional theory in a plane-wave PAW code, using B3LYP, a hybrid functional that was fitted to molecules, with a fifth of exact exchange, with spin. DFT starts from a learned potential's guess (PET-MAD or PET-OMat) where that lies near the starting structure, and from the starting structure too where the guess goes far. A few collinear magnetic orders are tried wherever a moment survives, and the relaxation keeps the starting symmetry unless such an order lowers it. All this is at 0 K, for perfectly ordered crystals, without zero-point energy, spin–orbit coupling, a Hubbard U or long-range dispersion forces. Here r²SCAN relaxes each crystal first and searches its magnetic orders. B3LYP then relaxes it again on a coarser k-mesh, and its energy is corrected to the usual mesh by the change that r²SCAN shows between the two. In HSE06, where we tested it, that leaves an error of about 2 meV per atom in an insulator, and up to 20 in a metal. Where both functionals give a crystal no moments and a gap of over 0.15 eV, and r²SCAN shows that the coarser mesh displaces its structure, that is corrected in the same way."}, "notes": ["Its times may leave out other runs that it had begun."], "structure": {"relaxed_in": null, "starting_structure": "a calculated one from the Materials Project", "before_relaxation": {"space_group": "Cmcm", "cell": {"a": 4.391, "b": 26.255, "c": 4.393}, "sites": [["Ce", "4c", 0, 0.1689, 0.25], ["Te", "4c", 0, 0.2951, 0.25], ["Te", "4c", 0, 0.5741, 0.25], ["Te", "4c", 0, 0.9261, 0.25]]}}, "notes_on_the_results": {"notes": ["The electrons did not reach self-consistency."]}, "run_times": {"this_calculation": ["r²SCAN single point, 6 runs (8 atoms): from 63 s (48 k-points, spin-polarised) to 5.5 min (120 k-points, spin-polarised, light settings) on 4 vCPUs, summing to 19 min.", "r²SCAN single point, 9 runs (16 atoms, spin-polarised, light settings): from 24 s (60 k-points) to 6.4 min (100 k-points) on 16 vCPUs, summing to 19 min.", "r²SCAN relaxation, 4 runs (spin-polarised): from 1.7 min (8 atoms, 144 k-points, 10 steps) to 37 min (16 atoms, 168 k-points, 4 steps) on 16 vCPUs, summing to 49 min.", "r²SCAN relaxation, 4 runs (16 atoms, spin-polarised): from 27 min (96 k-points, 6 steps) to 90 min (168 k-points, 4 steps) on 32 vCPUs, summing to 4.0 h.", "r²SCAN relaxation, with its SCF unconverged, 4 runs (16 atoms, spin-polarised): from 2.9 min (96 k-points) to 8.2 min (168 k-points) on 16 vCPUs (AMD EPYC), summing to 22 min.", "r²SCAN+U single point, 9 runs (8 atoms): from 26 s (120 k-points, light settings) to 76 s (200 k-points, spin-polarised, light settings) on 4 vCPUs (AMD EPYC), summing to 7.4 min.", "r²SCAN+U single point, 8 runs (spin-polarised): from 21 s (16 atoms, 60 k-points, light settings) to 2.0 min (8 atoms, 495 k-points) on 16 vCPUs, summing to 7.8 min.", "r²SCAN+U search for the lowest filling of the orbitals, 2 runs (8 atoms, 20 k-points, spin-polarised, light settings): 23 to 68 s each on 4 vCPUs (AMD EPYC).", "B3LYP single point, 4 runs (16 atoms, 18 k-points, spin-polarised): 8.6 to 56 min each on 32 vCPUs, summing to 2.2 h.", "PBEsol+U single point, 4 runs (16 atoms, 9 k-points, spin-polarised): 34 s to 2.6 min each on 4 vCPUs (AMD EPYC), summing to 5.1 min.", "PBEsol+U single point (16 atoms, 9 k-points, spin-polarised): 8.4 min on 16 vCPUs (Intel Xeon).", "PBEsol+U search for the lowest filling of the orbitals, 2 runs (16 atoms, 9 k-points, spin-polarised, light settings): 1.7 to 1.9 min each on 4 vCPUs (AMD EPYC).", "B3LYP relaxation, with its SCF unconverged, 2 runs (16 atoms, 18 k-points, spin-polarised): 3.3 to 5.0 min each on 32 vCPUs (AMD EPYC).", "Together these used 231 vCPU-hours."]}}